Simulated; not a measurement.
{"formula": "C9H20Cl2N2O5Pt", "space_group": "P-1", "property": "band gap", "method": {"name": "HSE06, without phonons or spin–orbit coupling, but for the values that name the coupling", "program": "dft", "known_error": "In our tests on crystals of molecules or rare-gas atoms, HSE06's gap was 2 to 4.6 eV narrower than our G₀W₀'s and 3.8 narrower than one measured band gap, though 0.3 above one edge of absorption."}, "notes": ["If this gap lies between the filled and the empty d levels of Pt, excitations within that shell can absorb light far below it.", "The change that spin–orbit coupling makes to the gap is from HSE06 made self-consistent with it.", "Coordinates of k are in the reciprocal axes of the conventional cell."], "structure": {"cell": {"a": 8.04, "b": 8.316, "c": 10.897, "alpha": 89.02, "beta": 79.42, "gamma": 83.83}, "sites": [["N", "2i", 0.0235, 0.3763, 0.3375], ["N", "2i", 0.2841, 0.1301, 0.3538], ["H", "2i", -0.0115, 0.6047, 0.755], ["H", "2i", 0.0499, 0.535, 0.6036], ["H", "2i", 0.0436, 0.7886, 0.5203], ["H", "2i", 0.0991, 0.9678, 0.3474], ["H", "2i", 0.0885, 0.8552, 0.9583], ["H", "2i", 0.1086, 0.357, 0.8572], ["H", "2i", 0.1361, 0.0976, 0.2177], ["H", "2i", 0.1393, 0.808, 0.6528], ["H", "2i", 0.1803, 0.1305, 0.5482], ["H", "2i", 0.2272, 0.8427, 0.0702], ["H", "2i", 0.3029, 0.9473, 0.4867], ["H", "2i", 0.3096, 0.7979, 0.9088], ["H", "2i", 0.2917, 0.305, 0.745], ["H", "2i", 0.3123, 0.4575, 0.5395], ["H", "2i", 0.3725, 0.4691, 0.9011], ["H", "2i", 0.403, 0.1239, 0.5101], ["H", "2i", 0.417, 0.9116, 0.28], ["H", "2i", 0.4261, 0.0779, 0.1735], ["H", "2i", 0.4621, 0.2736, 0.9257], ["H", "2i", 0.453, 0.9306, 0.7048], ["Pt", "2i", 0.2767, 0.3829, 0.332], ["C", "2i", 0.0221, 0.7862, 0.622], ["C", "2i", 0.1207, 0.0915, 0.3192], ["C", "2i", 0.2019, 0.1124, 0.8557], ["C", "2i", 0.215, 0.8727, 0.9745], ["C", "2i", 0.2342, 0.287, 0.8426], ["C", "2i", 0.2473, 0.3603, 0.0637], ["C", "2i", 0.292, 0.0795, 0.4839], ["C", "2i", 0.3406, 0.3476, 0.93], ["C", "2i", 0.4291, 0.0411, 0.2694], ["O", "2i", 0.0906, 0.3786, 0.0888], ["O", "2i", 0.1418, 0.0411, 0.7808], ["O", "2i", 0.2158, 0.4126, 0.516], ["O", "2i", 0.2452, 0.041, 0.9585], ["O", "2i", 0.35, 0.3507, 0.1434], ["Cl", "2i", 0.2438, 0.6608, 0.3031], ["Cl", "2i", 0.4328, 0.6206, 0.6602]], "relaxed_in": "r²SCAN+rVV10", "starting_structure": "a measured one from the Crystallography Open Database"}, "values": {"band_gap_eV": 4.1, "gap_type": "indirect, but nearly direct", "valence_top_at": "zone-boundary point k = (0.5, 0, 0.5)", "conduction_bottom_at": "zone-boundary point k = (0, 0.5, −0.5)", "least_direct_gap_eV": 4.13, "least_direct_gap_at": "zone-boundary point k = (0, 0.5, 0)", "band_gap_with_spin_orbit_eV": 4.1, "least_direct_gap_with_spin_orbit_eV": 4.11}, "ground_state": {"method": "r²SCAN+rVV10", "program": "dft", "energy_above_hull_meV_per_atom": 196, "band_gap_eV": 2.79, "band_gap_with_spin_orbit_eV": 2.79, "magnetic_order": "none"}, "run_times": {"this_property": ["HSE06 single point with band energies (78 atoms, 12 k-points, bands at 6 k-points): 55 s on 32 vCPUs (Intel Xeon).", "HSE06 single point with band energies (78 atoms, 6 k-points, bands at 3 k-points): 54 s on 16 vCPUs (Intel Xeon).", "HSE06+SOC single point with band energies (78 atoms, 6 k-points, bands at 3 k-points): 3.4 min on 32 vCPUs (Intel Xeon).", "Together these used 2.6 vCPU-hours."]}}